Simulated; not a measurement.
{"material": "amorphous Al₅₀Si₅₀ oxynitride with 28% N", "family": "silicate glasses and oxynitrides", "design": {"base": "Si", "second": "Al", "second_percent": 50, "third": null, "third_percent": 0, "fourth": null, "fourth_percent": 0, "nitrogen": 28}, "nominal_atomic_percent": {"Al": 19.72, "N": 16.96, "O": 43.6, "Si": 19.72}, "method": "One cell of this glass, which learned potentials quenched from the melt and DFT then relaxed. One cell's values scatter about the glass's. Springs kept the hot anions from pairing. So fast a quench leaves more disorder than a real glass has, and the composition may really crystallise or unmix. VASP then calculated the cells in r²SCAN+rVV10 at one k-point, without spin. A cell counts as relaxed if no force is over 0.15 eV/Å. A learned potential proposes how the ions follow a strain or a field, and directions in which it slides are pinned. That can leave one cell's modulus a fifth too high. The moduli are Voigt's averages, an upper bound. Neighbours are counted within 1.32 times the cation's usual distance to its three nearest anions, and their means are over the cations. The mean bond length averages each kind of bond's median. The formation energy is from the elements' crystals and molecules, whose runs had their own cutoff and k-meshes, with no correction. The electrons' responses are plain r²SCAN's. The spectrum is of independent electrons on a finer mesh, with the empty bands raised by HSE06's shift. Tauc's line is fitted where α is 30,000 to 200,000 per cm, and no gap is given where it ends well below the cells' lowest transitions. The index is at 633 nm, from ε∞ in a finite field, with that spectrum's dispersion.", "check_against_measurements": {"summary": "Against measurements on dense films and bulk glasses of oxides and oxynitrides, this method's mean error, and its root-mean-square error in a change, were: density 1% low and 5% (45 cases); Young's modulus 18% low and 21% (29 cases); index 1% high and 3% (34 cases); dielectric constant κ 3% low and 37% (76 cases); Tauc gap 13% low and 23% (31 cases, and 1 with no value). Over amorphous materials of all sorts, they were 1% high and 2% for 50 bond lengths, and 1% high and 13% for 53 coordination numbers. No formation energy or thermal conductivity was compared.", "properties": {"density": {"bar": "met", "least_change_taken_as_resolved": "12%"}, "Young's modulus": {"bar": "missed, with an error in a change of 21% (23% among films), against a bar of 11% and 64% for predicting no change", "least_change_taken_as_resolved": "26%"}, "refractive index": {"bar": "missed, with an error in a change of 4.1% among films, against a bar of 3.5% and 19% for predicting no change", "least_change_taken_as_resolved": "7%"}, "dielectric constant κ": {"bar": "missed, with an error in a change of 37% (45% among films), against a bar of 15% and 90% for predicting no change", "least_change_taken_as_resolved": "45%"}, "Tauc gap": {"bar": "missed, with an error in a change of 23%, against a bar of 9% and 39% for predicting no change", "least_change_taken_as_resolved": "26%"}, "mean bond length": {"bar": "missed, with an error in a change of 2.7% among films, against a bar of 2% and 22% for predicting no change", "least_change_taken_as_resolved": "4%"}, "mean coordination number": {"bar": "missed, with an error in a change of 13% (15% among films), against a bar of 10% and 69% for predicting no change", "least_change_taken_as_resolved": "17%"}}}, "atoms_in_the_cell": {"Al": 21, "N": 17, "O": 44, "Si": 19}, "density_g_per_cm3": 2.961, "youngs_modulus_gpa": 169.832, "mean_coordination": 4.225, "mean_bond_length_angstrom": 1.768, "formation_energy_ev_per_atom": -2.481, "static_dielectric_constant": 7.374, "refractive_index": 1.743, "tauc_gap_ev": 5.56, "bulk_modulus_gpa": 125.852, "shear_modulus_gpa": 66.596, "electronic_dielectric_constant": 2.982, "hse06_gap_between_levels_at_gamma_ev": 4.607, "failures": [], "structure_from_the_learned_potential": {"cubic_cell_side_angstrom": 10.466, "positions_angstrom": {"Al": [[10.227, 5.261, 4.181], [5.478, 1.097, 8.459], [3.272, 6.134, 8.247], [7.023, 9.603, 6.161], [8.717, 2.835, 0.415], [0.771, 4.54, 7.134], [0.745, 0.776, 4.229], [4.164, 10.337, 5.684], [9.947, 2.414, 8.146], [5.08, 4.2, 7.486], [8.702, 6.508, 2.203], [6.238, 4.018, 9.817], [9.825, 9.792, 6.813], [8.249, 5.145, 8.54], [7.293, 5.105, 3.962], [6.197, 10.124, 0.857], [0.903, 1.696, 1.673], [4.775, 7.522, 6.58], [1.648, 1.533, 6.999], [8.019, 7.134, 5.576], [2.262, 3.589, 9.608]], "N": [[1.315, 3.019, 8.054], [7.642, 10.17, 2.041], [5.669, 0.525, 6.64], [0.619, 8.529, 7.437], [9.098, 9.35, 9.539], [10.305, 5.608, 2.423], [8.769, 3.83, 4.357], [8.914, 1.731, 9.431], [9.14, 6.726, 8.614], [4.361, 5.749, 6.458], [1.395, 3.336, 2.82], [9.693, 1.164, 3.303], [9.427, 4.133, 7.38], [0.045, 10.452, 1.088], [6.992, 1.614, 4.211], [5.532, 4.946, 3.656], [1.662, 10.099, 9.304]], "O": [[2.661, 0.023, 6.815], [8.623, 7.504, 0.852], [9.911, 6.779, 5.169], [6.798, 7.561, 9.525], [3.315, 8.07, 7.744], [6.649, 0.307, 9.63], [10.431, 0.991, 7.155], [5.099, 8.956, 0.281], [6.361, 9.563, 4.503], [5.291, 3.157, 6.072], [0.96, 4.537, 5.32], [3.957, 8.556, 5.356], [5.383, 4.127, 0.838], [3.902, 0.859, 9.035], [3.421, 8.896, 2.87], [6.463, 5.058, 8.337], [7.665, 2.534, 6.533], [7.482, 5.156, 2.109], [1.88, 0.662, 2.902], [0.684, 7.826, 10.028], [2.093, 2.061, 0.13], [7.86, 6.799, 3.827], [8.009, 4.226, 10.058], [0.344, 9.866, 5.226], [3.442, 6.395, 3.951], [9.728, 8.765, 3.159], [1.539, 2.025, 5.255], [3.555, 4.366, 8.59], [3.342, 3.872, 4.751], [6.499, 7.906, 6.511], [7.893, 2.566, 1.911], [3.877, 0.665, 4.222], [10.344, 3.113, 0.938], [8.729, 8.786, 5.713], [7.555, 5.351, 5.897], [5.52, 6.673, 1.368], [8.125, 10.356, 7.438], [4.349, 6.653, 9.497], [1.691, 4.754, 0.341], [3.313, 0.14, 1.068], [5.282, 0.322, 2.3], [5.685, 2.787, 8.711], [1.373, 5.999, 8.038], [1.479, 7.888, 4.339]], "Si": [[0.272, 9.46, 10.209], [8.237, 0.266, 9.069], [8.382, 3.903, 6.057], [8.381, 7.777, 9.774], [10.4, 8.341, 4.592], [0.742, 4.414, 1.629], [5.387, 7.44, 10.402], [2.785, 0.63, 10.137], [3.044, 7.929, 4.067], [4.251, 5.211, 4.744], [3.509, 0.064, 2.702], [5.821, 5.197, 1.963], [8.402, 2.316, 3.419], [0.295, 7.243, 8.523], [6.586, 0.169, 3.336], [9.334, 10.171, 2.307], [2.121, 9.232, 7.854], [6.305, 1.953, 5.769], [1.881, 3.426, 4.386]]}}, "structure_relaxed_by_dft": {"cubic_cell_side_angstrom": 10.463, "positions_angstrom": {"Al": [[10.214, 5.26, 4.182], [5.479, 1.092, 8.457], [3.272, 6.127, 8.235], [7.034, 9.597, 6.155], [8.714, 2.839, 0.418], [0.772, 4.547, 7.128], [0.748, 0.775, 4.221], [4.144, 10.343, 5.688], [9.939, 2.416, 8.146], [5.075, 4.196, 7.493], [8.696, 6.503, 2.207], [6.238, 4.015, 9.819], [9.832, 9.799, 6.81], [8.241, 5.15, 8.537], [7.288, 5.101, 3.961], [6.196, 10.115, 0.845], [0.918, 1.7, 1.667], [4.776, 7.527, 6.581], [1.642, 1.541, 6.988], [8.018, 7.123, 5.581], [2.26, 3.592, 9.6]], "N": [[1.31, 3.023, 8.047], [7.644, 10.17, 2.023], [5.667, 0.516, 6.631], [0.622, 8.529, 7.429], [9.09, 9.349, 9.555], [10.301, 5.61, 2.427], [8.762, 3.823, 4.358], [8.902, 1.735, 9.431], [9.145, 6.726, 8.616], [4.352, 5.753, 6.462], [1.416, 3.336, 2.809], [9.694, 1.169, 3.294], [9.425, 4.136, 7.379], [0.063, 10.449, 1.09], [6.986, 1.606, 4.208], [5.523, 4.938, 3.665], [1.665, 10.095, 9.3]], "O": [[2.651, 0.03, 6.806], [8.625, 7.496, 0.857], [9.907, 6.766, 5.176], [6.794, 7.543, 9.535], [3.329, 8.076, 7.737], [6.644, 0.293, 9.618], [10.426, 0.998, 7.156], [5.086, 8.957, 0.268], [6.41, 9.542, 4.493], [5.289, 3.152, 6.081], [0.951, 4.531, 5.313], [3.962, 8.561, 5.352], [5.372, 4.129, 0.839], [3.897, 0.858, 9.014], [3.415, 8.89, 2.865], [6.46, 5.049, 8.333], [7.66, 2.529, 6.529], [7.468, 5.164, 2.112], [1.889, 0.663, 2.903], [0.692, 7.824, 10.02], [2.091, 2.065, 0.119], [7.864, 6.794, 3.83], [8.012, 4.235, 10.059], [0.335, 9.878, 5.222], [3.429, 6.39, 3.954], [9.725, 8.766, 3.159], [1.532, 2.027, 5.246], [3.557, 4.357, 8.582], [3.334, 3.878, 4.775], [6.504, 7.899, 6.505], [7.882, 2.571, 1.908], [3.896, 0.671, 4.219], [10.339, 3.112, 0.95], [8.751, 8.769, 5.714], [7.549, 5.349, 5.893], [5.502, 6.678, 1.379], [8.13, 10.346, 7.431], [4.334, 6.647, 9.495], [1.673, 4.757, 0.323], [3.315, 0.156, 1.063], [5.283, 0.304, 2.295], [5.688, 2.78, 8.717], [1.38, 6.0, 8.03], [1.475, 7.9, 4.36]], "Si": [[0.279, 9.456, 10.207], [8.238, 0.265, 9.068], [8.375, 3.902, 6.059], [8.38, 7.772, 9.778], [10.382, 8.34, 4.605], [0.745, 4.42, 1.631], [5.372, 7.434, 10.402], [2.785, 0.631, 10.127], [3.039, 7.93, 4.07], [4.248, 5.216, 4.758], [3.517, 0.066, 2.696], [5.805, 5.198, 1.973], [8.394, 2.311, 3.414], [0.3, 7.246, 8.516], [6.595, 0.156, 3.326], [9.338, 10.167, 2.299], [2.125, 9.232, 7.85], [6.3, 1.944, 5.764], [1.884, 3.426, 4.381]]}}, "run_times": ["melt and quench on the learned potential PET-MAD-S 1.6 (with VASP's single points, to correct its pressure), 6 runs (99 to 101 atoms): 4,820 to 10,367 s each on 4 vCPUs (AMD EPYC, Intel Xeon).", "r²SCAN+rVV10 relaxation in VASP, 6 runs (99 to 101 atoms): 180 to 293 s each on 16 vCPUs (AMD EPYC, Intel Xeon).", "r²SCAN response to a field in VASP, 4 runs (99 to 101 atoms): 464 to 1,090 s each on 16 vCPUs (AMD EPYC, Intel Xeon).", "r²SCAN+rVV10 force constants in VASP, 4 runs (99 to 101 atoms): 348 to 818 s each on 16 vCPUs (AMD EPYC, Intel Xeon).", "r²SCAN+rVV10 elastic constants in VASP, 6 runs (99 to 101 atoms): 590 to 1,012 s each on 16 vCPUs (AMD EPYC, Intel Xeon).", "HSE06 levels in VASP, 4 runs (99 to 101 atoms): 73 to 134 s each on 16 vCPUs (AMD EPYC, Intel Xeon).", "r²SCAN optical spectrum in VASP, 4 runs (99 to 101 atoms): 412 to 694 s each on 16 vCPUs (AMD EPYC)."]}